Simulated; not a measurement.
{"step": "BH2Cl* → BHCl* + H*", "face": "W(110)", "about": "Part of a network of reactions for the thermal atomic layer deposition of W on itself. The slab was cut from the crystal at rev-vdW-DF2's lattice (a = 3.172 Å), and is 6.7 Å thick, with its lowest 50% of atoms held. In rev-vdW-DF2's tests of this slab with Cl, CO and an adatom, a finer k-mesh than the energies' moved an energy of adsorption by up to 0.04 eV (2.1%), a wider cell (where the site was the same) by 0.010 eV (0.5%), and more held layers by 0.02 eV (0.8%), where the percentages are of those energies' mean size.", "method": "Plane-wave PAW DFT in our DFT code. rev-vdW-DF2 made the structures and vibrations, from starts that learned potentials proposed, and r²SCAN+rVV10, optB88-vdW and RPBE are single points on those structures. optB88-vdW is close kin to rev-vdW-DF2, so their agreement shows little, and RPBE has no dispersion, so it binds large fragments too weakly. A star marks what is adsorbed. Each fragment is alone in its cell on a clean face, where a film that grows is crowded and rough. Energies are electronic, with no zero-point energy unless they say so. The slab is W64, with its lowest 32 atoms held, in a cell of 1.14 nm² by 22.5 Å, with a dipole correction. Its k-mesh is 3×3 for structures and 3×3 for energies, which are extrapolated from a Gaussian smearing of 0.2 eV. Each energy had a search for lower electronic states. rev-vdW-DF2's also tested for a magnet, and the other methods have spin only where it found one. Wavenumbers are with the slab held still, so by the reduced mass the stretch of a bond to one of its atoms is too low, by up to about half where that atom is much the lighter. Reactants and products are each at their lowest found, and apart, from runs that aren't among those timed here. Free molecules and solids were relaxed in rev-vdW-DF2 too, in cells and meshes of their own, and each method has one cutoff for them and the slab. Atoms count as bonded within 1.22 times the sum of their covalent radii plus 0.1 Å, and hollows of different stacking aren't told apart.", "search": "The learned potential PET-MAD began 18 scans and 40 guesses with the bonds half made, and refined the lowest, which it also tried at 24 other places. Another learned potential climbed from 32 copies of the lowest tops. DFT tried 4 of the lowest paths, and a lower one may exist. Moves between sites and conformers are taken to be faster than the step. One calculator jumped between all these structures, which is the likely cause of any warning on its trajectory's energy.", "known_errors": ["Against 15 barriers of small molecules on Ru, Rh, Ir and NiAl, derived from measurements (three are those of functionals that match molecular beams, one of them RPBE), the mean absolute error was 0.41 eV (46% of the mean size) in rev-vdW-DF2, 0.50 (55%) in r²SCAN+rVV10, 0.35 (39%) in optB88-vdW and 0.16 (18%) in RPBE. On average rev-vdW-DF2 put the 7 from the gas 0.56 eV (77%) too low, the 5 splittings on the surface 0.29 eV (31%) too low and the 3 recombinations 0.28 eV (22%) too high. In rev-vdW-DF2, 29 differences between them of over 0.2 eV (0.87 on average) were 58% off, and 86% had the right sign. So rev-vdW-DF2 missed our pass mark (0.2 eV and 25%, with differences under 50% off and 85% right in sign). RPBE met it. Trends between faces are barely tested. No measured case had a halogen, a precursor or a large ligand, or was on Mo or a silicide.", "A random 162 steps were searched again on PET-MAD alone, about three times as hard and from another seed. In rev-vdW-DF2 its top was over 0.1 eV lower (about 14% of a typical barrier) in 24, and that much higher in 11. Only 10 of the lower ones were converged saddles that lead to the products, and those were at most 0.5 eV lower.", "As a test of the program alone, VASP made r²SCAN+rVV10 single points on the same structures for 1099 steps of smaller fragments without spin. Its barriers differed from our DFT code's by a mean 0.004 eV (0.6% of their mean size), and by at most 0.03."], "outcome": "The top is a saddle that was converged on DFT's forces, with a negative curvature along its mode. DFT relaxations from its two sides gave the structures before and after it. Those could stop at 0.05 eV/Å, so either may be a shelf and no true minimum.", "top_above_the_reactants_eV": {"rev-vdW-DF2": 0.47, "r²SCAN+rVV10": 0.46, "optB88-vdW": 0.49, "RPBE": 0.44, "range": "0.05 eV, 11% of their mean size (0.03 eV without RPBE)"}, "top_above_the_free_molecule_eV": {"rev-vdW-DF2": -2.4, "r²SCAN+rVV10": -2.75, "optB88-vdW": -2.21, "RPBE": -1.69, "range": "1.06 eV, 47% of their mean size (0.54 eV without RPBE)", "signs": "agree"}, "reaction_energy_eV": {"rev-vdW-DF2": -0.04, "r²SCAN+rVV10": -0.16, "optB88-vdW": -0.01, "RPBE": -0.14, "range": "0.15 eV, of values near zero (0.15 eV without RPBE)", "signs": "too near zero to tell"}, "rates": {"about": "By transition-state theory, at kT/h over the highest in free energy of the top and the two sides, with no tunnelling, diffusion or count of equivalent paths. Where two fragments meet, a constant is per site, and is to be multiplied by both coverages. The adsorbate's atoms vibrate harmonically on a rigid slab, with imaginary modes and those under 50 cm⁻¹ raised to that, which understates the entropy of what is loosely bound.", "°C": [200, 300, 400], "forward": {"rev-vdW-DF2_zero_point_change_to_the_top_eV": -0.12, "rev-vdW-DF2_prefactor_over_the_top_at_300_°C_per_s": "2.7e+13", "log10_rate_constant_per_s": {"rev-vdW-DF2": [9.6, 10.3, 10.9], "r²SCAN+rVV10": [9.7, 10.5, 11.0], "optB88-vdW": [9.4, 10.2, 10.8], "RPBE": [9.9, 10.6, 11.1], "range": [0.5, 0.4, 0.3], "range_without_RPBE": [0.3, 0.3, 0.2]}}, "backward": {"rev-vdW-DF2_zero_point_change_to_the_top_eV": -0.03, "rev-vdW-DF2_prefactor_over_the_top_at_300_°C_per_s": "3.4e+12", "log10_rate_constant_per_s": {"rev-vdW-DF2": [7.3, 8.3, 9.0], "r²SCAN+rVV10": [6.2, 7.4, 8.2], "optB88-vdW": [7.5, 8.4, 9.1], "RPBE": [6.6, 7.7, 8.4], "range": [1.3, 1.0, 0.9], "range_without_RPBE": [1.3, 1.0, 0.9]}}, "from_the_gas": {"about": "Of an ideal gas that is trapped at every collision, and then either leaves or takes this step, on 15 sites a nm².", "collisions_per_site_and_s_at_10_Pa": [12000.0, 11000.0, 9700.0], "log10_chance_per_collision": {"rev-vdW-DF2": [0.0, 0.0, 0.0], "r²SCAN+rVV10": [0.0, 0.0, 0.0], "optB88-vdW": [0.0, 0.0, 0.0], "RPBE": [0.0, 0.0, 0.0], "range": [0.0, 0.0, 0.0], "range_without_RPBE": [0.0, 0.0, 0.0]}}}, "in_rev-vdW-DF2": {"apart": {"BH2Cl*": "B to 3 W; H to 1 W (×2); Cl to 1 W", "BHCl*": "B to 4 W; H to 1 W; Cl to 1 W", "H*": "H to 3 W"}, "along_the_path": {"before": {"eV_against_the_top_on_the_structures_mesh": -0.48, "parting_B1–H2_Å": 1.29, "bonded": "B to 3 W; H to 1 W (×2); Cl to 1 W"}, "top": {"eV_against_the_top_on_the_structures_mesh": 0.0, "parting_B1–H2_Å": 2.11, "bonded": "B to 3 W; H to 1 W (×2); Cl to 1 W"}, "after": {"eV_against_the_top_on_the_structures_mesh": -0.53, "parting_B1–H2_Å": 3.77, "bonded": "B to 4 W; H to 3 W; H to 1 W; Cl to 1 W"}}, "at_the_top": {"bonds_to_the_slab_Å": {"B1–W(s)": [2.21, 2.3, 2.34], "H2–W(s)": [1.78], "H3–W(s)": [1.95], "Cl4–W(s)": [2.67]}, "own_bonds_Å": {"B1–H3": 1.29, "B1–Cl4": 1.83}, "bader_charge_e": -0.95, "bader_charges_e": {"B1": 0.5, "H2": -0.3, "H3": -0.51, "Cl4": -0.64}, "work_function_eV": {"clean": 5.02, "with_it": 4.9}, "d_band_centre_of_the_bonded_atoms_when_clean_eV": 0.0, "largest_move_of_a_slab_atom_Å": 0.08, "wavenumbers_cm-1": "565i 93 106 205 282 310 465 552 732 1239 1708 1918", "structure_Å": "B1 0.00 0.00 1.57; H2 -1.70 1.23 1.79; H3 -0.29 -1.20 1.96; Cl4 1.15 0.86 2.71; W(s) -0.41 -1.56 0.05; W(s) -1.36 1.07 0.05; W(s) 1.44 1.07 0.07"}}, "notes": ["No barrier was sought between the gas and its adsorbed state."], "run_times": ["a search for a fragment's poses with the learned potential PET-MAD (68 atoms): 102 s on 16 vCPUs (Intel Xeon).", "a search for a step's saddles with the learned potential PET-MAD (68 atoms): 442 s on 16 vCPUs (Intel Xeon).", "rev-vdW-DF2 search for a saddle and its ends in our DFT code, with the learned potential PET-MAD choosing the steps, 2 runs (68 atoms): 600 to 2,025 s each on 16 vCPUs (AMD EPYC, Intel Xeon).", "rev-vdW-DF2 relaxation of a slab in our DFT code (64 atoms): 78 s on 16 vCPUs (Intel Xeon).", "rev-vdW-DF2 single point on a slab in our DFT code, with a search for lower electronic states, 3 runs (64 to 68 atoms): 35 to 525 s each on 16 vCPUs (AMD EPYC, Intel Xeon).", "r²SCAN+rVV10 single point on a slab in our DFT code, with a search for lower electronic states, 2 runs (64 to 68 atoms): 196 to 230 s each on 16 vCPUs (Intel Xeon).", "optB88-vdW single point on a slab in our DFT code, with a search for lower electronic states, 2 runs (64 to 68 atoms): 58 to 75 s each on 16 vCPUs (AMD EPYC).", "RPBE single point on a slab in our DFT code, with a search for lower electronic states, 2 runs (64 to 68 atoms): 36 to 43 s each on 16 vCPUs (AMD EPYC).", "searches for saddles and their ends with a learned potential, and not DFT (68 atoms): 16 s on one shared H100.", "rev-vdW-DF2 force constants of an adsorbate by finite differences in our DFT code (68 atoms): 656 s on 16 vCPUs (AMD EPYC)."]}